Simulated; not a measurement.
{"formula": "Mg5Au", "space_group": "Cmmm", "property": "orbital make-up of the electronic states", "method": {"name": "r²SCAN, with Löwdin's projections of the states", "program": "our DFT code", "known_error": "In our tests on 61 crystals, our DFT code and VASP agreed within 0.05 eV on a centre and 1 point on a share nine times in ten, but another choice of orbitals often changes a share by 10 to 60% of itself, and typically moves a centre by 0.1 eV, or by 0.3 for an early metal's d and 0.7 for a metal's p."}, "notes": ["Our DFT code projects the states on free atoms' orbitals, made orthogonal by Löwdin's method, and our own script averages over energy, so counts and shares are approximate.", "A shell's centre is the mean energy of the middle 80% of its filled states, over all its element's atoms, and its marks are the means around their 10% and 90% points. Its count includes its share of the bonds, so a formally empty shell has one too.", "Energies are from the Fermi level, and states are counted down to −12 eV. A shell may have gaps between its marks, so its centre is a mean and needn't be a level. Weight in a distant band can pull a mark far out, and the centre too.", "Densities of states are of both spins, and are converged to about 5%, except beside narrow peaks and in dips. Those at the Fermi level are averaged over about 0.1 eV, so beside a steep edge they take in its tail.", "These states are calculated without spin–orbit coupling, which would split Au 5d."], "caution": "Some of these results are doubtful; see the notes after them.", "structure": {"cell": {"a": 4.046, "b": 13.341, "c": 4.46}, "sites": [["Mg", "2a", 0, 0, 0], ["Mg", "4i", 0, 0.3364, 0], ["Mg", "4j", 0, 0.1545, 0.5], ["Au", "2c", 0.5, 0, 0.5]], "relaxed_in": "r²SCAN", "starting_structure": "a calculated one from the Alexandria database"}, "values": {"filled_shells": {"Au 5d": {"electrons_per_atom": 9.8, "centre_eV": -5.1, "lower_mark_eV": -5.6, "upper_mark_eV": -4.3}}, "states_at_the_fermi_level_per_eV_per_atom": 0.3, "mean_states_per_eV_per_atom_in_ranges_from_the_fermi_level": {"−1.5 to 0 eV": 0.33, "−0.3 to 0 eV": 0.32, "0 to 0.3 eV": 0.29, "0 to 1.5 eV": 0.35}, "shares_at_the_fermi_level_percent": {"Au 5d": 2, "the rest": 98}, "states_at_the_fermi_level_per_eV_per_atom_of_its_element": {"Au 5d": 0.033}}, "ground_state": {"method": "r²SCAN", "program": "our DFT code", "energy_above_hull_meV_per_atom": 78, "magnetic_order": "none"}, "notes_on_the_results": {"notes": ["Within 1.5 eV of the Fermi level the density of states, per eV and atom and averaged over about 0.1 eV, is highest (0.42) at the upper end of that range. Within 1.5 eV of the Fermi level it is lowest (0.29) at +0.15 eV.", "The rest of the states lies in shells that aren't named, such as most elements' outer s, or in no orbital, as between the atoms. At the Fermi level it is so large that the named shells are a poor description. Most metals' empty p shells aren't projected on, so their neighbours' counts and shares take in part of that weight.", "The remaining notes are on the crystal's structure and ground state.", "Another structure of this formula, one from Alexandria in space group Cmcm, lies 15 meV per atom below the crystal."]}, "run_times": {"this_property": ["Our DFT code, r²SCAN single point with density of states (6 atoms, 648 k-points, 4,335-point k-mesh for the density of states): 25 s on 16 vCPUs (Intel Xeon)."]}}